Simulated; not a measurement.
{"formula": "NaBr·2H2O", "space_group": "P2_1/c", "property": "surface energy and band edges", "of": {"face": "(0 0 1)", "termination": "H, with H at 0.39 Å, O at 0.64 Å, H (out of BrHO) at 0.94 Å, H at 1.19 Å, BrO (out of BrHO) at 1.30 Å and Na at 2.34 Å beneath it as cut"}, "method": {"name": "r²SCAN+rVV10 on a slab, with HSE06 for the band edges that are marked so", "program": "dft", "known_error": "In our tests on ten faces, ionisation energies were on average 0.4 eV off in HSE06 and 0.8 in r²SCAN, and up to 1.1 and 1.7 too low (MgO), and seven faces' affinities 0.3 and 0.4 eV off on average, and up to 0.9 and 1.2; the surface energy is untested."}, "notes": ["The band edges are the crystal's own, and leave out the face's states in the gap.", "Layers, chains or molecules can stay where the learned potential left them, with forces under the limit, so the outer atoms' moves are unsure.", "The cut isn't flat, but goes round some atoms.", "The slab is bare and stoichiometric. A learned potential (PET-OMat) chose its cut and starting positions, from which r²SCAN+rVV10 relaxed it, with its middle held. A reconstruction may have been missed.", "The remaining notes are on the crystal's structure and ground state.", "The gap in r²SCAN+rVV10 is typically 20 to 30% too narrow, by our tests."], "caution": "Some of these results are doubtful; see the notes after them.", "values": {"surface_energy_J_per_m2": 0.36, "ionisation_energy_eV": 7.1, "electron_affinity_eV": 2.15, "ionisation_energy_hse06_eV": 7.59, "electron_affinity_hse06_eV": 1.85, "gap_at_face_eV": 4.08, "filled_surface_states_above_valence_top_eV": 0.88, "tensile_surface_stress_averaged_over_directions_N_per_m": 0.3, "outer_atoms_move_out_from_slab_middle_A": {"H": -0.05}}, "structure": {"cell": {"a": 6.553, "b": 10.271, "c": 6.637, "beta": 115.31}, "sites": [["Na", "4e", 0.0099, 0.1674, 0.4533], ["O", "4e", 0.2073, 0.6851, 0.8303], ["O", "4e", 0.2211, 0.0115, 0.7234], ["H", "4e", 0.2183, 0.5969, 0.7807], ["H", "4e", 0.2434, 0.0405, 0.8714], ["H", "4e", 0.3609, 0.7036, 0.9373], ["H", "4e", 0.3707, 0.5135, 0.2392], ["Br", "4e", 0.2948, 0.1195, 0.2182]], "relaxed_in": "r²SCAN+rVV10", "starting_structure": "a calculated one from the Materials Project", "slab": {"atoms": 96, "thickness_A": 18.0, "surface_cell": {"a": 6.55, "b": 10.27, "gamma": 90.0}}}, "ground_state": {"method": "r²SCAN+rVV10", "program": "dft", "energy_above_hull_meV_per_atom": 0, "magnetic_order": "none"}, "notes_on_the_results": {"notes": ["Relaxing moves H atoms by up to 1.1 Å, so the values are of a face that has rearranged, and may no longer end as it was cut.", "The cut breaks 3.0 Na–Br (2.94 Å) and 3.0 Na–O (2.42 Å) bonds per nm², besides 5.9 H–Br (2.33 to 2.35 Å) contacts and 5.9 H···Br (2.58 Å) hydrogen bonds, for the two new faces together.", "Another cut of this face gives 0.29 J/m²."]}, "run_times": {"this_property": ["The learned potential PET-OMat, first guess at the structure, which DFT may not use (32 atoms): 13 s on 4 vCPUs (AMD EPYC).", "The learned potential PET-OMat, screening and relaxations of candidate slabs, 5 runs: from 5.6 min (at most 128 atoms, 1 face) to 21 min (at most 128 atoms, 12 faces) on 16 vCPUs (AMD EPYC), summing to 51 min.", "r²SCAN+rVV10 relaxation in a fixed cell, 10 runs (cell with vacuum): from 19 s (64 atoms, 6 k-points, 7 steps) to 72 s (96 atoms, 6 k-points, 9 steps) on 16 vCPUs (AMD EPYC), summing to 6.1 min.", "r²SCAN+rVV10 single point, 18 runs: from 8 s (32 atoms, 48 k-points) to 43 s (96 atoms, 8 k-points, cell with vacuum) on 16 vCPUs, summing to 5.9 min.", "r²SCAN+rVV10 single point with band energies, 5 runs (96 atoms, cell with vacuum): from 42 s (8 k-points, bands at 17 k-points) to 58 s (16 k-points, bands at 20 k-points) on 16 vCPUs (AMD EPYC), summing to 4.0 min.", "r²SCAN+rVV10 single point with band energies, 2 runs (32 atoms, bands at 1 k-point): 8 s (20 k-points) and 13 s (18 k-points) on 4 vCPUs (AMD EPYC).", "HSE06 single point with band energies (32 atoms, 20 k-points, bands at 2 k-points): 23 s on 16 vCPUs (AMD EPYC).", "HSE06 single point, 5 runs (64 atoms, 4 k-points, cell with vacuum): 32 to 51 s each on 16 vCPUs (AMD EPYC), summing to 3.5 min.", "Together these used 19 vCPU-hours.", "These runs were for 5 cuts of its faces together."]}}